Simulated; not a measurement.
{"formula": "Sc3RuIr2Ge3", "space_group": "Amm2", "property": "orbital make-up of the electronic states", "method": {"name": "r²SCAN, with Löwdin's projections of the states", "program": "our DFT code", "known_error": "In our tests on 61 crystals, our DFT code and VASP agreed within 0.05 eV on a centre and 1 point on a share nine times in ten, but another choice of orbitals often changes a share by 10 to 60% of itself, and typically moves a centre by 0.1 eV, or by 0.3 for an early metal's d and 0.7 for a metal's p."}, "notes": ["Our DFT code projects the states on free atoms' orbitals, made orthogonal by Löwdin's method, and our own script averages over energy, so counts and shares are approximate.", "A shell's centre is the mean energy of the middle 80% of its filled states, over all its element's atoms, and its marks are the means around their 10% and 90% points. Its count includes its share of the bonds, so a formally empty shell has one too.", "Energies are from the Fermi level, and states are counted down to −12 eV, or −17 for Sc 3d, Ge 4s and Ge 4p. A shell may have gaps between its marks, so its centre is a mean and needn't be a level. Weight in a distant band can pull a mark far out, and the centre too.", "Densities of states are of both spins, and are converged to about 5%, except beside narrow peaks and in dips. Those at the Fermi level are averaged over about 0.1 eV, so beside a steep edge they take in its tail.", "The rest of the states lies in shells that aren't named, such as most elements' outer s, or in no orbital, as between the atoms. Most metals' empty p shells aren't projected on, so their neighbours' counts and shares take in part of that weight.", "The d shell of Sc is wide enough to take in part of the neighbours' states, so its weight in the filled states and at the Fermi level can be too high.", "These states are calculated without spin–orbit coupling, which would split Ir 5d."], "values": {"filled_shells": {"Sc 3d": {"electrons_per_atom": 1.9, "centre_eV": -2.31, "lower_mark_eV": -6.5, "upper_mark_eV": -0.5}, "Ru 4d": {"electrons_per_atom": 7.5, "centre_eV": -2.29, "lower_mark_eV": -4.7, "upper_mark_eV": -0.7}, "Ir 5d": {"electrons_per_atom": 8.0, "centre_eV": -3.01, "lower_mark_eV": -5.2, "upper_mark_eV": -1.2}, "Ge 4s": {"electrons_per_atom": 1.4, "centre_eV": -9.48, "lower_mark_eV": -10.7, "upper_mark_eV": -5.5}, "Ge 4p": {"electrons_per_atom": 3.1, "centre_eV": -3.47, "lower_mark_eV": -5.8, "upper_mark_eV": -0.9}}, "states_at_the_fermi_level_per_eV_per_atom": 0.34, "mean_states_per_eV_per_atom_in_ranges_from_the_fermi_level": {"−1.5 to 0 eV": 0.64, "−0.3 to 0 eV": 0.39, "0 to 0.3 eV": 0.31, "0 to 1.5 eV": 0.5}, "shares_at_the_fermi_level_percent": {"Sc 3d": 33, "Ge 4p": 22, "Ir 5d": 19, "Ru 4d": 18, "Ge 4s": 1, "the rest": 6}, "states_at_the_fermi_level_per_eV_per_atom_of_its_element": {"Sc 3d": 0.33, "Ru 4d": 0.56, "Ir 5d": 0.3, "Ge 4s": 0.013, "Ge 4p": 0.23}}, "structure": {"cell": {"a": 3.759, "b": 11.605, "c": 6.74}, "sites": [["Sc", "2a", 0, 0, 0], ["Sc", "4d", 0, 0.2072, 0.3797], ["Ru", "2b", 0.5, 0, 0.3436], ["Ir", "4e", 0.5, 0.1236, 0.712], ["Ge", "2a", 0, 0, 0.5843], ["Ge", "4e", 0.5, 0.1659, 0.0891]], "relaxed_in": "r²SCAN", "starting_structure": "a calculated one from the Open Quantum Materials Database"}, "ground_state": {"method": "r²SCAN", "program": "our DFT code", "energy_above_hull_meV_per_atom": 6, "magnetic_order": "none"}, "notes_on_the_results": {"notes": ["Within 1.5 eV of the Fermi level the density of states, per eV and atom and averaged over about 0.1 eV, is highest (0.98) at +1.20 eV. It stays above half of that from +0.73 to +1.48 eV. Within 1.5 eV of the Fermi level it is lowest (0.25) at +0.40 eV."]}, "run_times": {"this_property": ["Our DFT code, r²SCAN single point with density of states (9 atoms, 360 k-points, 2,178-point k-mesh for the density of states): 41 s on 16 vCPUs (AMD EPYC)."]}}